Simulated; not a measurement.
{"formula": "Ag3FeF8", "space_group": "P1", "property": "Bader charges", "method": {"name": "r²SCAN+U (U = 2.5 eV on Fe), with Bader's analysis of the density", "program": "our DFT code", "known_error": "In our tests on over 100 crystals, our DFT code's and VASP's mean charges of an element differed by 0.01 e in the median, and by about 0.3 e at most, in perchlorates, where our DFT code's match a calculation with all the electrons."}, "notes": ["Sites are numbered by element in the order of the structure's list, and are given only where an element's atoms differ by 0.05 e or more.", "A Bader charge is not an oxidation state: in a salt it's usually smaller, and in an alloy it also counts how the atoms share the space.", "Our own script averages the atoms' charges, and gives any maximum of the density on a bond between two like atoms of a non-metal or metalloid to those atoms.", "The remaining notes are on the crystal's structure and ground state.", "r²SCAN+U can choose the wrong magnetic order, or give one to a crystal that really has none."], "caution": "The crystal's structure or ground state is in some doubt; see the notes after the results.", "values": {"mean_charges_e": {"Ag": 1.14, "Fe": 2.12, "F": -0.69}, "charges_of_unlike_sites_e": {"Ag1": 1.24, "Ag2": 0.99, "Ag3": 1.17, "F1": -0.71, "F2": -0.63, "F3": -0.69, "F4": -0.73, "F5": -0.74, "F6": -0.63, "F7": -0.7, "F8": -0.69}, "mean_basin_volumes_Å3": {"Ag": 18.1, "Fe": 7.3, "F": 15.3}}, "structure": {"cell": {"a": 5.53, "b": 6.031, "c": 6.608, "alpha": 88.99, "beta": 88.49, "gamma": 63.61}, "sites": [["Ag", "1a", 0, 0, 0], ["Ag", "1a", 0.003, 0.5035, 0.7451], ["Ag", "1a", 0.4952, 0.5017, 0.249], ["Fe", "1a", 0.9907, 0.0208, 0.4945], ["F", "1a", 0.1893, 0.6534, 0.4885], ["F", "1a", 0.2036, 0.6107, 0.0086], ["F", "1a", 0.2179, 0.0035, 0.2579], ["F", "1a", 0.2178, 0.0691, 0.6812], ["F", "1a", 0.7247, 0.0382, 0.3136], ["F", "1a", 0.7915, 0.3921, 0.0033], ["F", "1a", 0.7941, 0.3898, 0.4868], ["F", "1a", 0.8051, 0.9677, 0.7354]], "relaxed_in": "r²SCAN+U (U = 2.5 eV on Fe)", "starting_structure": "a calculated one from the Alexandria database"}, "ground_state": {"method": "r²SCAN+U", "program": "our DFT code", "energy_above_hull_meV_per_atom": 71, "magnetic_order": "antiferromagnetic", "kind_of_order_is_decided_in_this_method": false}, "notes_on_the_results": {"notes": ["The basins leave out 7% of the cell, where the density is under 0.001 electrons per bohr³.", "The remaining notes are on the crystal's structure and ground state.", "The crystal's relaxation began in space group C222 with 12 atoms in the primitive cell, and didn't keep that symmetry.", "The magnetic order is undecided, since the lowest states are too close to rank with confidence.", "The crystal has moments on Ag, which has no U, and in our tests on such compounds so narrow a gap in r²SCAN+U was typically a seventh of HSE06's."]}, "run_times": {"this_property": ["Our DFT code, r²SCAN+U single point with Bader charges (24 atoms, 240 k-points, spin-polarised): 5.6 min on 16 vCPUs (AMD EPYC)."]}}